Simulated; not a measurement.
{"formula": "Hf4CuSi3", "space_group": "Pmm2", "property": "electric field gradients and quadrupole couplings", "method": {"name": "r²SCAN", "program": "dft", "known_error": "In our tests on 74 crystals, 83 quadrupole couplings of various elements lay typically 10% from the measured ones, and within 25% four times in five, though small ones can be far off."}, "notes": ["The gradients are for atoms at rest. Vzz is the tensor's principal value of largest size. A coupling is the size of eQVzz/h, for the isotope's tabulated quadrupole moment Q (Stone, IAEA, INDC(NDS)-0833, 2021). A site's number counts its element's sites in the structure's order.", "Spin–orbit coupling is left out, which can move the gradients at and beside Hf. In our tests it moved some heavy elements' by next to nothing, and Bi's in Bi₂Se₃ by over half."], "structure": {"cell": {"a": 3.693, "b": 3.713, "c": 9.929}, "sites": [["Hf", "1a", 0, 0, 0], ["Hf", "1b", 0, 0.5, 0.294], ["Hf", "1c", 0.5, 0, 0.4966], ["Hf", "1d", 0.5, 0.5, 0.7949], ["Cu", "1a", 0, 0, 0.7188], ["Si", "1b", 0, 0.5, 0.5738], ["Si", "1c", 0.5, 0, 0.2257], ["Si", "1d", 0.5, 0.5, 0.0665]], "relaxed_in": "r²SCAN", "starting_structure": "a calculated one from the Materials Project"}, "values": {"sites": {"Hf1": {"Vzz_1e21_V_per_m2": -6.63, "asymmetry": 0.16, "isotope": "177Hf", "quadrupole_coupling_size_MHz": 540, "highest_NQR_line_MHz": 115}, "Hf2": {"Vzz_1e21_V_per_m2": -4.81, "asymmetry": 0.16, "isotope": "177Hf", "quadrupole_coupling_size_MHz": 392, "highest_NQR_line_MHz": 83.8}, "Hf3": {"Vzz_1e21_V_per_m2": 3.69, "asymmetry": 0.8, "isotope": "177Hf", "quadrupole_coupling_size_MHz": 301, "highest_NQR_line_MHz": 60.1}, "Hf4": {"Vzz_1e21_V_per_m2": 5.0, "asymmetry": 0.41, "isotope": "177Hf", "quadrupole_coupling_size_MHz": 407, "highest_NQR_line_MHz": 85.8}, "Cu": {"Vzz_1e21_V_per_m2": -2.61, "asymmetry": 0.33, "Vzz_axis": "along c", "isotope": "63Cu", "quadrupole_coupling_size_MHz": 13.9, "highest_NQR_line_MHz": 7.08}, "Si1": {"Vzz_1e21_V_per_m2": 0.54, "asymmetry": 0.29}, "Si2": {"Vzz_1e21_V_per_m2": -1.6, "asymmetry": 0.18}, "Si3": {"Vzz_1e21_V_per_m2": -1.67, "asymmetry": 0.12}}}, "ground_state": {"method": "r²SCAN", "program": "dft", "energy_above_hull_meV_per_atom": 45, "magnetic_order": "none"}, "notes_on_the_results": {"notes": ["By Löwdin's projections, Cu's d orbitals hold 9.60 electrons, and dxy + dx²−y² − (dxz + dyz)/2 − dz² is 0.00, with z along the axis of Vzz. These counts move charge from anions to cations, so they compare only between sites with like neighbours, and to about 0.03 electron. A positive imbalance makes Vzz more positive, but uneven p orbitals, which aren't counted, often outweigh it.", "At Hf1, Hf2, Hf3, Hf4, Si1, Si2 and Si3, a coarser mesh of k-points may change the gradient by up to a quarter, or by 0.04 × 10²¹ V/m² where it is small."]}, "run_times": {"this_property": ["r²SCAN single point with electric field gradients, 2 runs (8 atoms): 27 s (1,352 k-points) and 49 s (2,880 k-points) on 16 vCPUs (AMD EPYC).", "r²SCAN single point (8 atoms, 704 k-points): 66 s on 4 vCPUs (AMD EPYC).", "Together these used 25 vCPU-minutes."]}}